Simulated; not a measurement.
{"formula": "Sr2Nb2O7", "space_group": "Cmc2_1", "property": "the electronic and static permittivities, Born charges and optical vibrations at Γ", "method": {"name": "the dielectric response, starting from the crystal as relaxed in PBE", "program": "our DFT code", "run_in": "PBE", "as_run": ["Our DFT code calculated the response to a field and the vibrations at Γ by perturbation theory in PBE, for the relaxed crystal."], "by_quantity": ["birefringence: PBE, of the electrons alone, at long wavelengths; in size", "refractive index: PBE, of the electrons alone, at long wavelengths"], "in_general": "Perturbation theory gives the electronic permittivity and, except in most magnets, the Born charges. Where it can't take the ground state's functional, another stands in. Harmonic vibrations give the ions' part. Against measurements, r²SCAN's electronic permittivity was typically 5% off (HSE06's 2%), at worst 31% high or 66% low, and the top frequency 3%. Across 120 crystals, r²SCAN's static permittivity was typically 4% off below 20, and 21% above. Our DFT code gives the electrons' response and force constants. A repeat uses VASP. Our own scripts take slopes where runs give only forces or Berry phases, impose symmetry and sum rules, find the modes, and apply Gonze and Lee's formulas."}, "notes": ["Our DFT code calculated the response to a field and the vibrations at Γ by perturbation theory in PBE, for the relaxed crystal."], "structure": {"cell": {"a": 3.974, "b": 27.239, "c": 5.795}, "sites": [["Sr", "4a", 0, 0.0511, 0], ["Sr", "4a", 0, 0.2095, 0.4374], ["Nb", "4a", 0, 0.339, 0.4707], ["Nb", "4a", 0, 0.4417, 1.0021], ["O", "4a", 0, 0.0486, 0.5354], ["O", "4a", 0, 0.1505, 0.0069], ["O", "4a", 0, 0.2864, 0.683], ["O", "4a", 0, 0.3007, 0.2108], ["O", "4a", 0, 0.3901, 0.7998], ["O", "4a", 0, 0.4072, 0.3075], ["O", "4a", 0, 0.4922, 0.7618]], "relaxed_in": "PBE", "starting_structure": "a measured one from the Crystallography Open Database"}, "values": {"electronic_permittivity": 4.65, "static_permittivity": 78.7, "refractive_index": 2.156, "birefringence": 0.156, "lowest_optical_vibration_at_Γ_in_cm⁻¹": 37, "highest_vibration_at_Γ_without_the_longitudinal_shift_in_cm⁻¹": 828, "highest_vibration_at_Γ_with_the_longitudinal_shift_in_cm⁻¹": 840}, "notes_on_the_results": {"notes": ["Electronic permittivity ε∞, with the ions held: 5.01 along a, 4.33 along b and 4.61 along c, with a mean of 4.65. Well below the gap and above the vibrations, the mean gives a refractive index of 2.156, and the birefringence is 0.156.", "Born charges in e, as means over directions, with their range over an element's sites: Sr +2.47 to +2.80, Nb +6.63 to +6.65, O −2.97 to −2.21.", "Static permittivity, with the ions free and the cell held: 163 along a, 37.9 along b and 35.2 along c, with a mean of 78.7. Of the 74.1 that the ions add to the mean, 28.6 comes from the vibration at 47 cm⁻¹ (kinetic energy 84% Nb), 13.7 from that at 157 cm⁻¹ (68% O and 23% Nb) and 8.51 from that at 85 cm⁻¹ (66% Sr, 24% Nb and 10% O). The lowest vibration that adds 0.1 or more is at 46 cm⁻¹ (38% Nb, 38% Sr and 25% O), and adds 5.14. The polar vibrations' mean frequency, weighted by what each adds and taken over inverse squares, is 62 cm⁻¹.", "Optical vibrations at Γ, without the longitudinal shift, run from 37 to 828 cm⁻¹, and number 63. The lowest one's kinetic energy is 91% Nb, and the highest one's 92% O. With the field that a long polar wave brings, the highest frequency in any direction is 840 cm⁻¹, and that vibration's kinetic energy is 87% O and 13% Nb."]}, "run_times": {"this_calculation": ["Our DFT code, PBE DFPT Γ-point phonons, permittivity and Born charges with their ground state (22 atoms, 60 k-points, 120-point k-mesh for the field's response in a reduced basis): 6.8 min on 16 vCPUs (AMD EPYC)."]}}